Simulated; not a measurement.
{"step": "H2O* + Cl* → HCl* + OH*", "face": "Cu(111)", "about": "Part of a network of reactions for the thermal atomic layer deposition of Cu on itself. The slab was cut from the crystal at rev-vdW-DF2's lattice (a = 3.608 Å), and is 6.2 Å thick, with its lowest 50% of atoms held. In rev-vdW-DF2's tests of this slab with Cl, CO and an adatom, a finer k-mesh than the energies' moved an energy of adsorption by up to 0.02 eV (1.4%), a wider cell (where the site was the same) by 0.03 eV (2.2%), and more held layers by 0.04 eV (3.0%), where the percentages are of those energies' mean size.", "method": "Plane-wave PAW DFT in our DFT code. rev-vdW-DF2 made the structures and vibrations, from starts that learned potentials proposed, and r²SCAN+rVV10, optB88-vdW and RPBE are single points on those structures. optB88-vdW is close kin to rev-vdW-DF2, so their agreement shows little, and RPBE has no dispersion, so it binds large fragments too weakly. A star marks what is adsorbed. Each fragment is alone in its cell on a clean face, where a film that grows is crowded and rough. Energies are electronic, with no zero-point energy unless they say so. The slab is Cu64, with its lowest 32 atoms held, in a cell of 0.90 nm² by 22.5 Å, with a dipole correction. Its k-mesh is 2×2 shifted for structures and 4×4 shifted for energies, which are extrapolated from a Gaussian smearing of 0.2 eV. Each energy had a search for lower electronic states. rev-vdW-DF2's also tested for a magnet, and the other methods have spin only where it found one. Wavenumbers are with the slab held still, so by the reduced mass the stretch of a bond to one of its atoms is too low, by up to about half where that atom is much the lighter. Reactants and products are each at their lowest found, and apart, from runs that aren't among those timed here. Atoms count as bonded within 1.22 times the sum of their covalent radii plus 0.1 Å, and hollows of different stacking aren't told apart.", "search": "The learned potential PET-MAD began 18 scans and 40 guesses with the bonds half made, and refined the lowest, which it also tried at 24 other places. Another learned potential climbed from 32 copies of the lowest tops. DFT tried 3 of the lowest paths, and a lower one may exist. Moves between sites and conformers are taken to be faster than the step. One calculator jumped between all these structures, which is the likely cause of any warning on its trajectory's energy.", "known_errors": ["Against 15 barriers of small molecules on Ru, Rh, Ir and NiAl, derived from measurements (three are those of functionals that match molecular beams, one of them RPBE), the mean absolute error was 0.41 eV (46% of the mean size) in rev-vdW-DF2, 0.50 (55%) in r²SCAN+rVV10, 0.35 (39%) in optB88-vdW and 0.16 (18%) in RPBE. On average rev-vdW-DF2 put the 7 from the gas 0.56 eV (77%) too low, the 5 splittings on the surface 0.29 eV (31%) too low and the 3 recombinations 0.28 eV (22%) too high. In rev-vdW-DF2, 29 differences between them of over 0.2 eV (0.87 on average) were 58% off, and 86% had the right sign. So rev-vdW-DF2 missed our pass mark (0.2 eV and 25%, with differences under 50% off and 85% right in sign). RPBE met it. Trends between faces are barely tested. No measured case had a halogen, a precursor or a large ligand, or was on Mo or a silicide.", "A random 162 steps were searched again on PET-MAD alone, about three times as hard and from another seed. In rev-vdW-DF2 its top was over 0.1 eV lower (about 14% of a typical barrier) in 24, and that much higher in 11. Only 10 of the lower ones were converged saddles that lead to the products, and those were at most 0.5 eV lower.", "As a test of the program alone, VASP made r²SCAN+rVV10 single points on the same structures for 1099 steps of smaller fragments without spin. Its barriers differed from our DFT code's by a mean 0.004 eV (0.6% of their mean size), and by at most 0.03."], "outcome": "The top is a saddle that was converged on DFT's forces, with a negative curvature along its mode. DFT relaxations from its two sides gave the structures before and after it. Those could stop at 0.05 eV/Å, so either may be a shelf and no true minimum.", "top_above_the_reactants_eV": {"rev-vdW-DF2": 1.14, "r²SCAN+rVV10": 1.23, "optB88-vdW": 1.1, "RPBE": 1.11, "range": "0.13 eV, 11% of their mean size (0.13 eV without RPBE)"}, "reaction_energy_eV": {"rev-vdW-DF2": 1.13, "r²SCAN+rVV10": 1.23, "optB88-vdW": 1.1, "RPBE": 1.07, "range": "0.16 eV, 14% of their mean size (0.13 eV without RPBE)", "signs": "agree"}, "rates": {"about": "By transition-state theory, at kT/h over the highest in free energy of the top and the two sides, with no tunnelling, diffusion or count of equivalent paths. Where two fragments meet, a constant is per site, and is to be multiplied by both coverages. The adsorbate's atoms vibrate harmonically on a rigid slab, with imaginary modes and those under 50 cm⁻¹ raised to that, which understates the entropy of what is loosely bound.", "°C": [200, 300, 400], "forward": {"rev-vdW-DF2_zero_point_change_to_the_top_eV": -0.12, "rev-vdW-DF2_prefactor_over_the_top_at_300_°C_per_s": "2.9e+12", "log10_rate_constant_per_s": {"rev-vdW-DF2": [1.5, 3.5, 4.8], "r²SCAN+rVV10": [0.6, 2.7, 4.2], "optB88-vdW": [2.0, 3.8, 5.1], "RPBE": [1.9, 3.7, 5.1], "range": [1.4, 1.1, 0.9], "range_without_RPBE": [1.4, 1.1, 0.9]}}, "backward": {"rev-vdW-DF2_zero_point_change_to_the_top_eV": 0.01, "rev-vdW-DF2_prefactor_over_the_top_at_300_°C_per_s": "2.7e+12", "log10_rate_constant_per_s": {"rev-vdW-DF2": [12.3, 12.3, 12.3], "r²SCAN+rVV10": [12.3, 12.3, 12.4], "optB88-vdW": [12.4, 12.4, 12.4], "RPBE": [11.9, 12.0, 12.1], "range": [0.5, 0.4, 0.3], "range_without_RPBE": [0.1, 0.1, 0.1]}}}, "in_rev-vdW-DF2": {"apart": {"H2O*": "no bond to the slab", "Cl*": "Cl to 3 Cu", "HCl*": "no bond to the slab", "OH*": "O to 3 Cu"}, "along_the_path": {"before": {"eV_against_the_top_on_the_structures_mesh": -1.27, "parting_O1–H3_Å": 0.98, "forming_H3–Cl4_Å": 2.42, "bonded": "O to 1 Cu; Cl to 3 Cu"}, "top": {"eV_against_the_top_on_the_structures_mesh": 0.0, "parting_O1–H3_Å": 2.22, "forming_H3–Cl4_Å": 1.31, "bonded": "O to 3 Cu"}, "after": {"eV_against_the_top_on_the_structures_mesh": -0.09, "parting_O1–H3_Å": 3.15, "forming_H3–Cl4_Å": 1.32, "bonded": "O to 3 Cu"}}, "at_the_top": {"bonds_to_the_slab_Å": {"O1–Cu(s)": [2.04, 2.05, 2.06]}, "own_bonds_Å": {"O1–H2": 0.97, "H3–Cl4": 1.31}, "bader_charge_e": -0.63, "bader_charges_e": {"O1": -1.15, "H2": 0.56, "H3": 0.28, "Cl4": -0.32}, "work_function_eV": {"clean": 5.02, "with_it": 4.9}, "d_band_centre_of_the_bonded_atoms_when_clean_eV": -2.44, "largest_move_of_a_slab_atom_Å": 0.11, "wavenumbers_cm-1": "199i 15 31 66 173 214 226 362 484 591 2619 3623", "structure_Å": "O1 0.00 0.00 1.37; H2 0.16 0.15 2.32; H3 -1.45 -1.39 2.32; Cl4 -2.24 -1.74 3.30; Cu(s) 0.00 -1.57 0.04; Cu(s) -1.36 0.79 0.05; Cu(s) 1.33 0.78 0.04"}}, "run_times": ["a search for a fragment's poses with the learned potential PET-MAD (67 atoms): 87 s on 16 vCPUs (AMD EPYC).", "a search for a step's saddles with the learned potential PET-MAD (68 atoms): 1,632 s on 16 vCPUs (AMD EPYC).", "rev-vdW-DF2 search for a saddle and its ends in our DFT code, with the learned potential PET-MAD choosing the steps, 2 runs (68 atoms): 535 to 1,014 s each on 16 vCPUs (Intel Xeon).", "rev-vdW-DF2 relaxation of a slab in our DFT code (64 atoms): 33 s on 16 vCPUs (AMD EPYC).", "rev-vdW-DF2 single point on a slab in our DFT code, with a search for lower electronic states, 3 runs (64 to 68 atoms): 61 to 422 s each on 16 vCPUs (AMD EPYC, Intel Xeon).", "r²SCAN+rVV10 single point on a slab in our DFT code, with a search for lower electronic states, 2 runs (64 to 68 atoms): 156 to 187 s each on 16 vCPUs (AMD EPYC).", "optB88-vdW single point on a slab in our DFT code, with a search for lower electronic states, 2 runs (64 to 68 atoms): 51 to 65 s each on 16 vCPUs (AMD EPYC).", "RPBE single point on a slab in our DFT code, with a search for lower electronic states, 2 runs (64 to 68 atoms): 42 to 91 s each on 16 vCPUs (AMD EPYC, Intel Xeon).", "searches for saddles and their ends with a learned potential, and not DFT (68 atoms): 45 s on one shared H100.", "rev-vdW-DF2 force constants of an adsorbate by finite differences in our DFT code (68 atoms): 456 s on 16 vCPUs (Intel Xeon)."]}